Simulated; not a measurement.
{"formula": "BaHfSeS2", "space_group": "P4/mmm", "property": "large polarons", "method": {"name": "r²SCAN+rVV10, by Fröhlich's model and Feynman's solution of it, from the band masses, the Born charges and the vibrations at Γ, with the response to a field in r²SCAN", "program": "dft", "known_error": "In our tests on six simple semiconductors and halides, the electrons' coupling lay within 20% of the value that follows from measurements in five (listed by Devreese, arXiv:cond-mat/0004497) and was half of it in CuCl (whose measured phonon we took from memory), and holes, edges of d or f bands and compounds of Pb, Bi or Po weren't tested."}, "notes": ["Spin–orbit coupling is left out. Where an edge is made of the levels of Hf or Se, other than s levels, it can change that carrier's mass severalfold, and the other values change with the mass.", "Masses are in electron masses, at the polar phonons' energy from each band edge, and α is the Fröhlich coupling. The model leaves out short-range forces, which can trap a carrier whatever its α.", "The remaining notes are on the crystal's structure and ground state.", "With spin–orbit coupling a gap in r²SCAN+rVV10 is usually too narrow, so it needn't be nearer the real one than the gap without."], "caution": "Some of these results are doubtful; see the notes after them.", "values": {"electron_frohlich_coupling": null, "electron_polaron_binding_meV": null, "electron_polaron_mass_m_e": null, "hole_frohlich_coupling": null, "hole_polaron_binding_meV": null, "hole_polaron_mass_m_e": null, "mean_longitudinal_polar_phonon_meV": null}, "structure": {"cell": {"a": 4.964, "c": 5.233}, "sites": [["Ba", "1a", 0, 0, 0], ["Hf", "1d", 0.5, 0.5, 0.5], ["Se", "1c", 0.5, 0.5, 0], ["S", "2e", 0, 0.5, 0.5]], "relaxed_in": "r²SCAN+rVV10", "starting_structure": "a calculated one from the Alexandria database"}, "ground_state": {"method": "r²SCAN+rVV10", "program": "dft", "energy_above_hull_meV_per_atom": 58, "magnetic_order": "none"}, "notes_on_the_results": {"notes": ["A polar vibration is so soft that the coupling depends on small errors in the forces. The lowest polar one lies at 6i cm⁻¹, and its kinetic energy is 64% Ba and 21% S. Adding (2.5 meV)² to the square of each vibration's energy changes the coupling by more than our limit of 8%.", "ε∞ is 8.47 and ε₀ is too large to be sure of, and 1/ε∞ − 1/ε₀, as a mean over directions, is 0.117. The longitudinal polar modes that screen most lie between 20 and 52 meV. Of all this, only ε∞ counts as a value.", "Electrons, at Γ: the conductivity mass is 0.26, and α uses ⟨√m⟩² = 0.29, over 2 bands. Summed over the polar modes, α is 1.64, and with a mean phonon of 24 meV the length √(ħ/2mω) is 23.3 Å. The polaron is bound by 40.2 meV, and its mass is 0.37. With the band's anisotropy, the coupling is taken to add to the polaron's mass as α = 1.92 would in a round band. The bands' mixing, which is left out, would make the polaron heavier. By direction and band, the masses run from about 0.16 to 1.4 or more, so one mass stands for them only roughly. None of these numbers for the electrons counts as a value, since they rest on that soft vibration.", "Holes, at A: the conductivity mass is 0.65, and α uses ⟨√m⟩² = 0.75. Summed over the polar modes, α is 2.64, and with a mean phonon of 24 meV the length √(ħ/2mω) is 14.7 Å. The polaron is bound by 64.8 meV, and its mass is 1.4. With the band's anisotropy, the coupling is taken to add to the polaron's mass as α = 3.55 would in a round band. By direction and band, the masses run from about 0.39 to 4.6 or more, so one mass stands for them only roughly. None of these numbers for the holes counts as a value, since they rest on that soft vibration.", "The lowest vibration at Γ, at 6i cm⁻¹, is too near zero to tell whether the crystal would distort.", "With so narrow a calculated gap, ε∞ and a light band's mass can be far off, and the polarons' values with them.", "The remaining notes are on the crystal's structure and ground state.", "At its size, the gap in r²SCAN+rVV10 is typically 20 to 40% too narrow, by our tests, and can be under half the real one."]}, "run_times": {"this_property": ["r²SCAN+rVV10 finite-difference Γ-point phonons with their ground state, 2 runs (5 atoms): 17 s (192 k-points) and 76 s (686 k-points) on 16 vCPUs.", "r²SCAN DFPT permittivity and Born charges with their ground state (5 atoms, 192 k-points, 1,584-point k-mesh for the density and further k-points of its own for the field's response): 2.8 min on 4 vCPUs (Intel Xeon).", "r²SCAN+rVV10 single point with band energies, 7 runs (5 atoms, 192 k-points): from 8 s (bands at 5 k-points) to 18 s (bands at 49 k-points) on 4 vCPUs (Intel Xeon), summing to 83 s.", "Together these used 42 vCPU-minutes."]}}